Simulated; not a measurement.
{"formula": "Sc2InAl", "space_group": "Pmmm", "property": "electric field gradients and quadrupole couplings", "method": {"name": "r²SCAN", "program": "dft", "known_error": "In our tests on 74 crystals, none a known magnet or with a U, 83 quadrupole couplings lay typically 10% from the measured ones, but small ones can be far off, and in four salts with nearly degenerate d orbitals Fe's Mössbauer splittings were mostly 1.6 to 3 times too large."}, "notes": ["The gradients are for atoms at rest. Vzz is the tensor's principal value of largest size. A coupling is the size of eQVzz/h, for the isotope's tabulated quadrupole moment Q (Stone, IAEA, INDC(NDS)-0833, 2021).", "Spin–orbit coupling is left out, which can move the gradients at and beside In. In our tests it moved some heavy elements' by next to nothing, and Bi's in Bi₂Se₃ by over half.", "The gradients are those of the magnetic state, whose order, uneven filling of the orbitals or slight distortion can give a site a gradient or an asymmetry that the structure's symmetry forbids. Where it makes a site's atoms differ, the largest is given. An NQR line leaves out the hyperfine field of that order, which would split it.", "The remaining notes are on the crystal's structure and ground state.", "r²SCAN can give a metal moments that are too large, or that the real one lacks, and can choose the wrong order."], "caution": "Some of these results are doubtful; see the notes after them.", "values": {"sites": {"Sc": {"Vzz_1e21_V_per_m2": 0.69, "asymmetry": 0.0, "isotope": "45Sc", "quadrupole_coupling_size_MHz": 3.67, "highest_NQR_line_MHz": 0.786}, "In": {"Vzz_1e21_V_per_m2": -12.5, "asymmetry": 0.35, "isotope": "115In", "quadrupole_coupling_size_MHz": 233, "highest_NQR_line_MHz": 38.4}, "Al": {"Vzz_1e21_V_per_m2": -2.62, "asymmetry": 0.28, "Vzz_axis": "along b", "isotope": "27Al", "quadrupole_coupling_size_MHz": 9.29, "highest_NQR_line_MHz": 2.74}}}, "structure": {"cell": {"a": 3.136, "b": 4.27, "c": 6.209}, "sites": [["Sc", "2q", 0, 0, 0.2583], ["In", "1f", 0.5, 0.5, 0], ["Al", "1h", 0.5, 0.5, 0.5]], "relaxed_in": "r²SCAN", "starting_structure": "a calculated one from the Alexandria database"}, "ground_state": {"method": "r²SCAN", "program": "dft", "energy_above_hull_meV_per_atom": 14, "magnetic_order": "antiferromagnetic"}, "notes_on_the_results": {"notes": ["By Löwdin's projections, Al's p orbital along the axis of Vzz holds 1.01 electrons, and the two across it 0.76 each on average. These counts move charge from anions to cations, so they compare only between sites with like neighbours, and to about 0.03 electron. In our tests such counts followed large changes of a gradient, but not always those of about 10%.", "At Sc and In, a coarser mesh of k-points may change the gradient by up to a quarter, or by 0.04 × 10²¹ V/m² where it is small.", "The remaining notes are on the crystal's structure and ground state.", "Another structure of this formula, one from Alexandria in space group P4/mmm, lies 5 meV per atom below the crystal."]}, "run_times": {"this_property": ["r²SCAN single point with electric field gradients, 2 runs (8 atoms, spin-polarised): 19 s (1,152 k-points) and 43 s (2,380 k-points) on 16 vCPUs (Intel Xeon).", "r²SCAN single point (8 atoms, 1,280 k-points, spin-polarised): 15 s on 16 vCPUs (AMD EPYC).", "Together these used 21 vCPU-minutes."]}}